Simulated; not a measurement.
{"subject": "A step of wet etching: the Si–F bond of Si(OSiH₃)₃–F, attacked in water by H₃PO₄, with 3 further water molecules", "context": "The cluster is a free molecule that stands for one site of fluorinated SiO₂, with no lattice to hold it. The etchant is met in hot phosphoric acid. Clusters and etchants are crossed systematically, so this needn't be a workable etch, and one step's rate isn't a film's etch rate.", "cluster_smiles": "[SiH3]O[Si:1](O[SiH3])(O[SiH3])[F:2]", "etchant_smiles": "[OH:3]P(O)(O)=O", "numbered_atoms": "1 is the centre, 2 leaves it, and 3 or an atom like it attacks. Protons on N, O, S and halogens are free to move, so the names are of the starting forms.", "total_charge": 0, "method": {"search": "A learned potential (OrbMol-v2), with a correction for the solvent that we fitted to DFT, searched at random for the complexes, intermediates and saddles, with protons passing directly or by way of the other molecules. It kept only paths on which the named etchant breaks the named bond, though a water may bind the centre too, and which leave the cluster's other bonds whole. So an attack by another of the molecules, on another bond or on a capping group may be faster. Most of that search ran on a quicker network that we taught to copy the potential, which then refined the lowest. All structures are closed shells, so no path by way of radicals, or of the solid's own electrons and holes, was searched.", "structures_and_vibrations": "B3LYP-D4 in PySCF, in a C-PCM continuum of water with SMD's radii (but at least 2 Å for metals), then converged the lowest candidates, followed each saddle downhill to both its ends by relaxations in short steps, and gave the vibrations, by differences of its forces. Its basis is def2-SVP on H to F, and def2-TZVP on heavier atoms without the main groups' f functions, with diffuse functions on N, chalcogens and halogens. Every structure, vibration and energy here is from DFT or beyond. ", "energies": "Final energies are single points by PySCF, in the def2-TZVPD basis with density fitting, in SMD's continuum of water at 25 °C, with SMD18's radii for Br and I and at least 2 Å for each metal. Elements past Kr have def2's scalar-relativistic core potentials, and there is no other relativity, no spin–orbit coupling and no counterpoise correction. The second continuum is C-PCM, with 1.2 times the van der Waals radii (1.32 Å for H, and at least 2.4 Å for metals) and no surface tensions. The values in a vacuum are on the same structures. There most ions with two or more negative charges don't bind their last electrons, which only the basis holds in. CCSD(T) is a composite estimate of its basis limit in a vacuum, with ωB97M-V's solvation energy added: Hartree–Fock in quadruple zeta, MP2's correlation extrapolated from triple and quadruple zeta (both by PySCF), and Psi4's DLPNO-CCSD(T) less its local MP2 in triple zeta, with its normal cut-offs, but for a tight one on pairs and looser ones on triples. The bases are jun-cc-pV(n+d)Z for H, B to F and Al to Cl, cc-pwCVnZ for the d block, and aug-cc-pwCVnZ less its highest diffuse shell for the heavier p block, with core potentials from Cu on. The d block's outer cores and the heavier p block's d shells are correlated, and other cores are frozen. On 14 small reactions of ours, the local approximation was 0.014 eV (0.6% of their mean size) from canonical CCSD(T) on average, and at most 0.04 eV (3%), and bound every complex a little too weakly.", "charges_and_bond_orders": "Charges, Wiberg's bond orders (both in intrinsic atomic orbitals) and frontier levels are ωB97M-V's in SMD. Atoms are numbered by their lines in that point's own structure, and angles are in degrees.", "free_energies": "A free energy adds to each method's energy the zero-point and thermal terms of a rigid rotor and harmonic oscillator, with Grimme's free-rotor entropy for soft modes, at 1 mol/L. Each state is the lowest arrangement that was found for it, with no symmetry number or entropy of conformers, so values are for one bond. Changes of conformer and of hydrogen bonds, the moves of protons away from an intermediate's centre or within the reactants' and products' complexes, and a metal's uptake of water are all taken to be fast.", "barriers_and_rates": "The barrier is the largest rise in free energy along the path, from the separate reactants, their complex, or any intermediate that is reached before that rise's top. B3LYP-D4, with estimated thermal terms, judges which minima off the path are so reached. But where such a minimum seemed deep enough to raise the barrier, and its way in lay within about 30 kJ/mol of that top, ωB97M-V at 25 °C settles it for all methods. Every method's barrier is along the path that is lowest by ωB97M-V, which needn't be its own lowest. Rates are Eyring's, with no tunnelling or recrossing. The continuum is that of pure water at 25 °C at every temperature, which is a rough stand-in for a hot or concentrated bath, and its own entropy is counted in the energy. Bringing molecules together costs a gas's entropy here, so a barrier from the separate reactants probably grows too fast with temperature, by roughly 15 kJ/mol in 100 K, and these rates give no reliable activation energy."}, "known_errors": "These calculations missed their check against measurements, in every method. On 31 measured rates of molecules in water, ωB97M-V's barriers are 13 kJ/mol (17%) off on average, which is over a hundredfold in rate. It orders 49 of 53 clearly different pairs of molecules' rates rightly, but its differences are about as far off as the measured ones are large. Against 19 etch rates of Si, Ge and their compounds, each taken as one site's barrier, it's 27 kJ/mol (30%) off, and orders only 16 of 21 clear pairs rightly, so it doesn't predict selectivities. Its 22 activation energies are 30 kJ/mol (51%) too low on average. No molecule tested an oxidation, fluoride's attack on Si, or any bond of Si or Ge but Si–O, and nothing tested HfO₂, ZrO₂, a low-k film or any III–V compound but AlN. In our own tests, three new searches in place of the one, with an earlier and less thorough way of following them up, moved 102 barriers by 4 kJ/mol (6%) on average, 13 of them by over 10, and by at most 26. Converging and vibrating the structures again in a triple-zeta basis on every atom moved 21 smaller cases' barriers by 1.2 kJ/mol (1.4%) on average, and by at most 4. The forces leave out the grid's response. Adding it, on a finer grid, moved 34 structures' free energies by 0.3 kJ/mol on average (0.4% of a typical barrier), and by at most 3.", "separate_reactants": {"about": "The zero of every level is the cluster alone at 1 mol/L, and the etchant together with its waters at 1 mol/L, each in the continuum.", "cluster": {"centre": "Si2", "centre's_charge": 2.02, "centre's_neighbours": [{"atoms": "Si2–F1", "group": "F, which leaves", "length_ang": 1.605, "bond_order": 0.63, "charge": -0.58, "hydrogen_bonds_accepted": 0}, {"atoms": "Si2–O3", "group": "O(Si)", "length_ang": 1.606, "bond_order": 0.75, "charge": -1.02, "hydrogen_bonds_accepted": 0, "angle_from_the_leaving_atom": 107}, {"atoms": "Si2–O5", "group": "O(Si)", "length_ang": 1.606, "bond_order": 0.75, "charge": -1.02, "hydrogen_bonds_accepted": 0, "angle_from_the_leaving_atom": 107}, {"atoms": "Si2–O7", "group": "O(Si)", "length_ang": 1.605, "bond_order": 0.75, "charge": -1.02, "hydrogen_bonds_accepted": 0, "angle_from_the_leaving_atom": 107}], "highest_filled_eV": -11.24, "lowest_empty_eV": 0.705}, "etchant_with_its_waters": {"molecules": "H₃PO₄ + 3 H₂O", "highest_filled_eV": -11.023, "imaginary_modes_counted_as_real_per_cm": ["14i"]}}, "mechanism": "associative: the centre takes a new group, and the bond breaks afterwards", "lowest_path_found": [{"point": "the reactants' complex", "molecules": "Si₄H₉O₃F + H₃PO₄ + 3 H₂O", "free_energy_at_25_C_kJ_per_mol": {"ωB97M-V": 29.5, "PBE0-D3(BJ)": 29.2, "r²SCAN-D4": 27.7, "LC-ωPBE-D3(BJ)": 29.2, "ωB97M-V in C-PCM": 30.6}, "energy_without_thermal_terms_by_ωB97M-V_kJ_per_mol": -44.8, "centre": "Si3", "centre's_charge": 2.0, "centre's_neighbours": [{"atoms": "Si3–F8", "group": "F, which leaves", "length_ang": 1.605, "bond_order": 0.63, "charge": -0.58, "hydrogen_bonds_accepted": 0}, {"atoms": "Si3–O2", "group": "O(Si)", "length_ang": 1.63, "bond_order": 0.71, "charge": -1.01, "hydrogen_bonds_accepted": 1, "angle_from_the_leaving_atom": 107}, {"atoms": "Si3–O4", "group": "O(Si)", "length_ang": 1.599, "bond_order": 0.77, "charge": -1.01, "hydrogen_bonds_accepted": 0, "angle_from_the_leaving_atom": 107}, {"atoms": "Si3–O6", "group": "O(Si)", "length_ang": 1.602, "bond_order": 0.76, "charge": -1.01, "hydrogen_bonds_accepted": 0, "angle_from_the_leaving_atom": 106}]}, {"point": "saddle 1", "what": "Between the two ends of its descents, Si3–O13 forms.", "unstable_mode_per_cm": "99i", "that_mode_mostly_changes": ["Si3–O13"], "free_energy_at_25_C_kJ_per_mol": {"ωB97M-V": 48.0, "PBE0-D3(BJ)": 50.2, "r²SCAN-D4": 45.1, "LC-ωPBE-D3(BJ)": 47.6, "ωB97M-V in C-PCM": 48.1}, "energy_without_thermal_terms_by_ωB97M-V_kJ_per_mol": -28.1, "centre": "Si3", "centre's_charge": 1.93, "centre's_neighbours": [{"atoms": "Si3–F8", "group": "F, which leaves", "length_ang": 1.659, "bond_order": 0.55, "charge": -0.6, "hydrogen_bonds_accepted": 0}, {"atoms": "Si3–O2", "group": "O(Si)", "length_ang": 1.64, "bond_order": 0.71, "charge": -1.01, "hydrogen_bonds_accepted": 1, "angle_from_the_leaving_atom": 98}, {"atoms": "Si3–O4", "group": "O(Si)", "length_ang": 1.619, "bond_order": 0.76, "charge": -1.0, "hydrogen_bonds_accepted": 0, "angle_from_the_leaving_atom": 97}, {"atoms": "Si3–O6", "group": "O(Si)", "length_ang": 1.642, "bond_order": 0.69, "charge": -1.0, "hydrogen_bonds_accepted": 1, "angle_from_the_leaving_atom": 97}, {"atoms": "Si3–O13", "group": "O(P)", "length_ang": 2.198, "bond_order": 0.23, "charge": -0.97, "hydrogen_bonds_accepted": 1, "angle_from_the_leaving_atom": 179}]}, {"point": "intermediate 1", "what": "an adduct", "molecules": "Si₄H₁₂PO₇F + 3 H₂O", "free_energy_at_25_C_kJ_per_mol": {"ωB97M-V": 37.5, "PBE0-D3(BJ)": 38.0, "r²SCAN-D4": 31.7, "LC-ωPBE-D3(BJ)": 35.9, "ωB97M-V in C-PCM": 35.2}, "energy_without_thermal_terms_by_ωB97M-V_kJ_per_mol": -38.2, "centre": "Si3", "centre's_charge": 1.9, "centre's_neighbours": [{"atoms": "Si3–F8", "group": "F, which leaves", "length_ang": 1.71, "bond_order": 0.49, "charge": -0.62, "hydrogen_bonds_accepted": 0}, {"atoms": "Si3–O2", "group": "O(Si)", "length_ang": 1.667, "bond_order": 0.68, "charge": -1.01, "hydrogen_bonds_accepted": 1, "angle_from_the_leaving_atom": 91}, {"atoms": "Si3–O4", "group": "O(Si)", "length_ang": 1.647, "bond_order": 0.71, "charge": -1.01, "hydrogen_bonds_accepted": 0, "angle_from_the_leaving_atom": 92}, {"atoms": "Si3–O6", "group": "O(Si)", "length_ang": 1.667, "bond_order": 0.67, "charge": -1.0, "hydrogen_bonds_accepted": 1, "angle_from_the_leaving_atom": 92}, {"atoms": "Si3–O13", "group": "O(P)", "length_ang": 1.856, "bond_order": 0.42, "charge": -0.96, "hydrogen_bonds_accepted": 0, "angle_from_the_leaving_atom": 179}]}, {"point": "saddle 2", "what": "Between the two ends of its descents, Si3–F8 breaks and H32 moves from O15 to F8.", "unstable_mode_per_cm": "169i", "that_mode_mostly_changes": ["Si3–F8", "F8–H32"], "free_energy_at_25_C_kJ_per_mol": {"ωB97M-V": 73.0, "PBE0-D3(BJ)": 71.3, "r²SCAN-D4": 63.3, "LC-ωPBE-D3(BJ)": 70.8, "ωB97M-V in C-PCM": 78.6}, "energy_without_thermal_terms_by_ωB97M-V_kJ_per_mol": -7.0, "centre": "Si3", "centre's_charge": 1.9, "centre's_neighbours": [{"atoms": "Si3–F8", "group": "F, which leaves", "length_ang": 2.096, "bond_order": 0.25, "charge": -0.59, "hydrogen_bonds_accepted": 1}, {"atoms": "Si3–O2", "group": "O(Si)", "length_ang": 1.691, "bond_order": 0.61, "charge": -1.01, "hydrogen_bonds_accepted": 1, "angle_from_the_leaving_atom": 179}, {"atoms": "Si3–O4", "group": "O(Si)", "length_ang": 1.629, "bond_order": 0.74, "charge": -1.0, "hydrogen_bonds_accepted": 0, "angle_from_the_leaving_atom": 82}, {"atoms": "Si3–O6", "group": "O(Si)", "length_ang": 1.628, "bond_order": 0.74, "charge": -1.0, "hydrogen_bonds_accepted": 0, "angle_from_the_leaving_atom": 83}, {"atoms": "Si3–O13", "group": "O(P)", "length_ang": 1.67, "bond_order": 0.63, "charge": -0.96, "hydrogen_bonds_accepted": 0, "angle_from_the_leaving_atom": 83}], "other_changing_bonds": [{"atoms": "F8–H32", "length_ang": 1.34, "bond_order": 0.24}, {"atoms": "O15–H32", "length_ang": 1.067, "bond_order": 0.58}]}, {"point": "the products' complex", "molecules": "Si₄H₁₀PO₇⁻ + HF + H₃O⁺ + 2 H₂O", "free_energy_at_25_C_kJ_per_mol": {"ωB97M-V": 44.5, "PBE0-D3(BJ)": 32.3, "r²SCAN-D4": 33.5, "LC-ωPBE-D3(BJ)": 34.2, "ωB97M-V in C-PCM": 52.1}, "energy_without_thermal_terms_by_ωB97M-V_kJ_per_mol": -20.9, "centre": "Si3", "centre's_charge": 1.94, "centre's_neighbours": [{"atoms": "Si3–F8", "group": "FH, which leaves", "length_ang": 4.081, "bond_order": 0, "charge": -0.56, "hydrogen_bonds_accepted": 1}, {"atoms": "Si3–O2", "group": "O(Si)", "length_ang": 1.609, "bond_order": 0.75, "charge": -1.01, "hydrogen_bonds_accepted": 0}, {"atoms": "Si3–O4", "group": "O(Si)", "length_ang": 1.627, "bond_order": 0.72, "charge": -1.0, "hydrogen_bonds_accepted": 1}, {"atoms": "Si3–O6", "group": "O(Si)", "length_ang": 1.605, "bond_order": 0.76, "charge": -1.01, "hydrogen_bonds_accepted": 0}, {"atoms": "Si3–O13", "group": "O(P)", "length_ang": 1.638, "bond_order": 0.69, "charge": -0.97, "hydrogen_bonds_accepted": 0}]}], "barrier": {"at_25_C_kJ_per_mol": {"ωB97M-V": 73.0, "PBE0-D3(BJ)": 71.3, "r²SCAN-D4": 63.3, "LC-ωPBE-D3(BJ)": 70.8, "ωB97M-V in C-PCM": 78.6}, "range_over_the_methods_kJ_per_mol": 15.3, "that_range_as_percent_of_ωB97M-V's_barrier": 21, "by_ωB97M-V_it_runs": "from the separate reactants to saddle 2", "its_parts_by_ωB97M-V_kJ_per_mol": {"energy_in_a_vacuum": -83.8, "the_continuum": 76.9, "zero_point_energy": 9.8, "thermal_enthalpy": -8.2, "minus_T_times_entropy": 78.4}, "the_same_rise_by_the_structures'_B3LYP-D4_kJ_per_mol": 66.8}, "rates": [{"celsius": 25, "barrier_by_ωB97M-V_kJ_per_mol": 73.0, "log10_of_the_rate_per_second_with_1_mol_per_L_of_etchant": {"ωB97M-V": 0.0, "PBE0-D3(BJ)": 0.3, "r²SCAN-D4": 1.7, "LC-ωPBE-D3(BJ)": 0.4, "ωB97M-V in C-PCM": -1.0}, "log10_of_the_dilute_rate_constant_from_the_separate_reactants_by_ωB97M-V_L_per_mol_s": 0.0}, {"celsius": 80, "barrier_by_ωB97M-V_kJ_per_mol": 86.6, "log10_of_the_rate_per_second_with_1_mol_per_L_of_etchant": {"ωB97M-V": 0.1, "PBE0-D3(BJ)": 0.3, "r²SCAN-D4": 1.5, "LC-ωPBE-D3(BJ)": 0.4, "ωB97M-V in C-PCM": -0.8}}, {"celsius": 160, "barrier_by_ωB97M-V_kJ_per_mol": 106.1, "log10_of_the_rate_per_second_with_1_mol_per_L_of_etchant": {"ωB97M-V": 0.2, "PBE0-D3(BJ)": 0.4, "r²SCAN-D4": 1.3, "LC-ωPBE-D3(BJ)": 0.4, "ωB97M-V in C-PCM": -0.5}}], "net_reaction": {"about": "That bond's reaction with the neutral reagent, between separate molecules in the continuum with no explicit water, each at 1 mol/L but for water, which is pure. Against eight measured equilibria, ωB97M-V's net reactions are 28 kJ/mol (109%) too favourable for the four in which HF replaces a borate's OH, and 6 (47%) off on average for the rest. Against the NBS tables (Wagman et al., J. Phys. Chem. Ref. Data 11, Suppl. 2, 1982), ωB97M-V in SMD hydrates a lone HF 14 kJ/mol (43%) too weakly, and a water 4 kJ/mol (16%) too strongly, which by itself makes the side with HF too high.", "smiles": "F[Si](O[SiH3])(O[SiH3])O[SiH3] + O=P(O)(O)O >> F + O=P(O)(O)O[Si](O[SiH3])(O[SiH3])O[SiH3]", "free_energy_at_25_C_kJ_per_mol": {"ωB97M-V": 39.0, "PBE0-D3(BJ)": 37.1, "r²SCAN-D4": 43.6, "LC-ωPBE-D3(BJ)": 32.9, "CCSD(T)": 40.1, "ωB97M-V in C-PCM": 41.1}, "energy_without_thermal_terms_by_ωB97M-V_kJ_per_mol": 20.1}, "starts_in_the_search": 9784, "series": ["Si–F, with OH or OSiH₃ on the centre, in which what changes is the number of OSiH₃ groups on the centre", "Si(OSiH₃)₃–F with each etchant"], "structures_ang": {"the separate cluster": ["F -1.086 2.367 -0.563", "Si -0.433 0.937 -0.238", "O 0.934 1.213 0.558", "Si 2.558 0.988 0.772", "O -1.490 0.125 0.658", "Si -1.911 -0.629 2.069", "O -0.168 0.209 -1.644", "Si -0.313 -1.086 -2.662", "H 3.202 2.317 0.859", "H 2.765 0.236 2.030", "H 3.104 0.226 -0.376", "H -2.403 -1.984 1.737", "H -2.980 0.158 2.723", "H -0.724 -0.715 2.952", "H 1.004 -1.755 -2.765", "H -0.735 -0.583 -3.988", "H -1.322 -2.026 -2.122"], "the reactants' complex": ["Si 3.103 1.787 1.090", "O 2.698 0.542 0.041", "Si 2.429 0.309 -1.550", "O 2.214 -1.247 -1.846", "Si 1.231 -2.521 -2.241", "O 1.258 1.255 -2.097", "Si -0.211 2.002 -1.940", "F 3.767 0.754 -2.315", "O -0.972 -1.932 2.001", "P -0.037 -0.974 1.360", "O 1.453 -1.477 1.475", "O -0.005 0.450 2.023", "O -0.284 -0.771 -0.175", "O -2.719 -1.000 -0.938", "O -2.362 1.535 2.079", "O -3.514 -0.929 1.677", "H 3.108 1.206 2.446", "H 2.099 2.866 0.968", "H 4.445 2.291 0.724", "H 0.982 -3.347 -1.042", "H -0.035 -2.028 -2.824", "H 1.964 -3.322 -3.249", "H -0.461 2.334 -0.522", "H -0.151 3.242 -2.747", "H -1.272 1.115 -2.464", "H -4.261 -1.353 2.124", "H 2.101 -0.897 1.013", "H -0.907 0.926 2.062", "H -1.255 -0.861 -0.501", "H -3.201 -0.962 -0.076", "H -2.927 0.728 2.000", "H -2.581 1.920 2.942", "H -2.993 -0.207 -1.426", "H -2.704 -1.434 1.930"], "saddle 1": ["Si 2.958 1.834 1.267", "O 2.074 0.617 0.550", "Si 1.352 0.483 -0.917", "O 1.579 -0.853 -1.802", "Si 1.027 -2.406 -1.953", "O 0.000 1.388 -1.137", "Si -0.594 2.301 -2.395", "F 2.392 1.461 -1.762", "O -0.824 -2.606 1.828", "P -0.059 -1.284 1.590", "O 1.394 -1.662 2.080", "O -0.646 -0.202 2.548", "O -0.061 -0.809 0.163", "O -2.657 -0.611 -0.842", "O -1.096 2.027 1.390", "O -3.196 -2.570 0.954", "H 2.989 1.525 2.712", "H 2.292 3.134 1.026", "H 4.333 1.855 0.720", "H 1.346 -3.208 -0.752", "H -0.425 -2.436 -2.231", "H 1.754 -2.971 -3.115", "H 0.103 3.607 -2.447", "H -0.397 1.570 -3.668", "H -2.033 2.506 -2.129", "H -3.832 -2.273 1.623", "H 2.047 -1.010 1.751", "H -0.815 0.722 2.121", "H -3.028 0.255 -0.618", "H -3.137 -1.830 0.290", "H -1.713 -0.558 -0.578", "H -0.556 2.754 1.737", "H -0.753 1.860 0.486", "H -1.820 -2.612 1.512"], "intermediate 1": ["Si 3.388 1.910 0.616", "O 2.219 0.751 0.411", "Si 1.239 0.372 -0.884", "O 1.600 -0.908 -1.855", "Si 1.282 -2.528 -1.832", "O -0.194 1.190 -1.122", "Si -0.512 2.662 -1.823", "F 2.084 1.460 -1.898", "O -0.619 -2.212 2.064", "P 0.204 -0.955 1.728", "O 1.609 -1.224 2.376", "O -0.352 0.308 2.430", "O 0.302 -0.785 0.224", "O -2.582 -0.174 -0.652", "O -2.644 1.096 1.742", "O -2.513 -2.628 0.493", "H 3.818 1.801 2.030", "H 2.842 3.264 0.369", "H 4.551 1.664 -0.268", "H 1.837 -3.173 -0.619", "H -0.172 -2.795 -1.920", "H 1.950 -3.098 -3.027", "H 0.289 3.731 -1.185", "H -0.253 2.632 -3.281", "H -1.953 2.916 -1.590", "H -3.355 -2.759 0.958", "H 2.283 -0.620 2.002", "H -2.785 0.661 0.862", "H -3.174 0.046 -1.387", "H -2.603 -1.764 0.011", "H -1.701 0.205 -0.883", "H -3.331 0.739 2.327", "H -1.310 0.634 2.159", "H -1.442 -2.415 1.425"], "saddle 2": ["Si -2.645 0.717 -1.743", "O -1.622 -0.148 -0.777", "Si -0.673 0.326 0.539", "O -1.452 1.720 0.859", "Si -1.329 2.997 1.905", "O -0.839 -1.041 1.408", "Si -0.200 -1.708 2.779", "F 0.470 0.924 2.191", "O 3.250 0.034 -0.093", "P 2.001 -0.280 -0.845", "O 1.678 -1.810 -0.751", "O 2.146 0.135 -2.338", "O 0.774 0.502 -0.277", "O -0.586 -2.388 -1.899", "O 2.869 1.104 2.157", "O 0.306 -0.715 -3.903", "H -1.981 1.936 -2.266", "H -3.874 1.105 -1.010", "H -3.012 -0.166 -2.874", "H -2.410 3.932 1.507", "H -0.029 3.691 1.770", "H -1.557 2.578 3.306", "H -0.664 -1.001 3.994", "H 1.279 -1.742 2.731", "H -0.707 -3.101 2.817", "H 0.660 -1.129 -4.706", "H -1.022 -3.246 -1.787", "H 1.417 -0.191 -2.989", "H -1.153 -1.709 -1.457", "H 0.829 -2.131 -1.206", "H 3.115 0.656 1.251", "H 1.806 1.038 2.213", "H -0.089 -1.448 -3.377", "H 3.245 0.560 2.872"], "the products' complex": ["Si 0.984 -0.426 -3.212", "O 0.045 0.003 -1.921", "Si -0.522 -0.340 -0.455", "O -2.140 -0.491 -0.515", "Si -3.321 -0.529 -1.692", "O 0.113 -1.693 0.129", "Si 1.279 -2.554 0.919", "F 3.361 0.740 -1.098", "O 2.202 0.572 0.999", "P 1.017 1.420 1.398", "O 1.199 2.924 0.981", "O 0.644 1.388 2.856", "O -0.248 0.919 0.557", "O -2.968 -0.572 2.227", "O 2.085 3.155 -1.460", "O -0.904 -0.322 3.708", "H 1.940 -1.481 -2.808", "H 1.695 0.776 -3.693", "H 0.093 -0.940 -4.278", "H -3.379 0.785 -2.370", "H -3.000 -1.593 -2.669", "H -4.594 -0.816 -1.000", "H 2.592 -2.362 0.267", "H 1.329 -2.138 2.339", "H 0.885 -3.979 0.834", "H -1.721 -0.418 3.081", "H 1.523 3.056 0.026", "H -0.221 0.423 3.322", "H -3.585 0.160 2.388", "H -0.439 -1.178 3.721", "H 2.590 2.318 -1.539", "H 1.366 3.078 -2.107", "H -2.771 -0.537 1.268", "H 2.871 0.653 -0.202"]}, "run_times": ["search by a learned potential (OrbMol-v2) plus a model of solvation (34 atoms): 775 s on 32 vCPUs (AMD EPYC).", "convergence of saddles, with the descents to their ends, by B3LYP-D4 in C-PCM water, in PySCF, 2 runs (34 atoms): 1,513 to 1,670 s each on 16 vCPUs (AMD EPYC).", "relaxation of the lowest candidates by B3LYP-D4 in C-PCM water, in PySCF, 6 runs (34 atoms): 140 to 1,323 s each on 16 vCPUs (AMD EPYC, Intel Xeon).", "vibrations by B3LYP-D4 in C-PCM water, in PySCF, 12 runs (34 atoms): 590 to 1,103 s each on 32 vCPUs (AMD EPYC, Intel Xeon).", "def2-TZVPD single points in PySCF, in four functionals in SMD water, and in ωB97M-V also in C-PCM and a vacuum, 7 runs (34 atoms): 1,151 to 2,780 s each on 8 vCPUs (AMD EPYC, Intel Xeon).", "search by a learned potential (OrbMol-v2) plus a model of solvation, 4 runs (17 to 23 atoms): 192 to 487 s each on 16 vCPUs (AMD EPYC, Intel Xeon).", "relaxation of the lowest candidates by B3LYP-D4 in C-PCM water, in PySCF, 2 runs (17 to 23 atoms): 213 to 603 s each on 8 vCPUs (AMD EPYC).", "vibrations by B3LYP-D4 in C-PCM water, in PySCF, 4 runs (17 to 23 atoms): 212 to 815 s each on 16 vCPUs (AMD EPYC).", "relaxation of the lowest candidates by B3LYP-D4 in C-PCM water, in PySCF, 4 runs (2 to 17 atoms): 12 to 276 s each on 4 vCPUs (AMD EPYC, Intel Xeon).", "def2-TZVPD single points in PySCF, in four functionals in SMD water, and in ωB97M-V also in C-PCM and a vacuum, 6 runs (2 to 23 atoms): 11 to 795 s each on 4 vCPUs (AMD EPYC, Intel Xeon).", "search by a learned potential (OrbMol-v2) plus a model of solvation, 2 runs (2 to 8 atoms): 11 to 161 s each on 4 vCPUs (AMD EPYC).", "vibrations by B3LYP-D4 in C-PCM water, in PySCF, 2 runs (2 to 8 atoms): 7 to 79 s each on 4 vCPUs (AMD EPYC)."]}